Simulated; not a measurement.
{"subject": "Segregation of C as an interstitial to the Σ3 (112)[1-10] symmetric tilt boundary of RuAl (CsCl type)", "series": ["Guests as interstitials at the Σ3 (112)[1-10] symmetric tilt boundary of RuAl (CsCl type), in which the guest changes", "C as an interstitial at the grain boundaries of RuAl (CsCl type), in which the boundary changes"], "method": "Plane-wave PAW r²SCAN, at a cutoff of 450 eV, with no spin–orbit coupling, zero-point energy or entropy. The periodic cell has 176 sites and one guest for every 0.87 nm² of the boundary, 9.9 Å from its images. Its size is fixed, and its second boundary, whose atoms are held, is 13.5 Å away. The learned potential PET-MAD proposed forms at the boundary from 63 starts. r²SCAN relaxed 6 of those forms, mostly the likeliest to be lowest. The perfect crystal, in a cell of 128 sites, was searched likewise. Throughout, the perfect crystal included, the guest is an added atom. It may prefer another sort of site, which isn't compared here. A guest beside a vacancy wasn't tried, and a large one may lie lower there. Relaxations ran to 0.015 eV/Å, looser than the program's default, on 4 k-points with a Gaussian smearing of 0.25 eV. Each energy is a single point on 24 k-points, at a smearing of 0.15 eV, with a search for lower electronic states, extrapolated to no smearing. In those the program solves a few k-points and interpolates to the rest, which isn't its default, and the search's trials take a coarser mesh. The other cells' meshes are about as dense. The other methods are such single points on r²SCAN's lowest structures, scaled to their own volume of RuAl: PBEsol (390 eV, lengths × 0.9975) and RPBE (390 eV, lengths × 1.0131). Neighbours are an element's atoms up to 1.25 times as far as its nearest. A segregation energy is a form's energy less that of the guest's lowest form in the perfect crystal, so a negative one means that the boundary binds it. Whether the guest would dissolve or precipitate isn't tested.", "known_errors": "In our tests on 6 cases in conducting compounds, twice the area moved the lowest segregation energy by 0.03 eV on average (3% of the mean size, and at most 0.05 eV), and the change in the work of separation by 0.02 eV on average (2% of the mean size, and at most 0.03 eV). Harder searches on other potentials found a form over 0.05 eV lower, in the bulk or at the boundary, in 1 of 20 random cases, and on the faces in 1 of 20. The wider cells were of NiAl, RuAl and TiN, the searches were in those, ZrN and TaN, and neither had a silicide or an antisite. An added guest in a conducting compound has many forms. ", "lab_check": "Too few measurements could be compared to pass or fail our segregation energies in conducting compounds. Against the only one, a loosely measured free energy in NiAl, r²SCAN bound the guest too strongly, by 438% of the measured size.", "clean_boundary": {"method": "r²SCAN", "crystal": "CsCl type", "sigma": 3, "disorientation_deg": 60.0, "energy_J_m2": 0.633, "excess_volume_A": 0.14, "work_of_separation_J_m2": 4.86, "roomiest_hole_radius_A": 1.87, "roomiest_hole_radius_in_the_bulk_A": 1.67, "repeat_in_coincidence_cells": 1, "found_by": "A search of 1,492 trials on interatomic potentials, ranked by the learned PET-MAD, varied the grains' slide, the boundary's number of atoms and its repeat, at the crystal's composition. r²SCAN relaxed the lowest candidates, and this is the lowest of those that ended soundly, or the simplest that ties with it."}, "doubts": ["Some of these results are doubtful; see the notes after them."], "in_the_perfect_crystal": [{"form": "interstitial", "r²SCAN": {"nearest_site_of_the_clean_cell_A": 1.49, "guest_to_neighbours_A": {"Al": [1.93, 1.93], "Ru": [2.02, 2.02, 2.02, 2.02]}, "guest_Voronoi_volume_A3": 7.9, "largest_move_of_the_host_A": 0.44, "guest_Bader_charge_e": -1.61}}, {"form": "interstitial", "r²SCAN": {"nearest_site_of_the_clean_cell_A": 1.49, "guest_to_neighbours_A": {"Ru": [1.78, 1.78], "Al": [2.2, 2.2, 2.2, 2.2]}, "guest_Voronoi_volume_A3": 8.6, "largest_move_of_the_host_A": 0.29, "guest_Bader_charge_e": -1.57, "above_the_lowest_eV": 1.33}}], "at_the_boundary": [{"form": "interstitial, on the plane", "such_places_per_nm2": 4.59, "r²SCAN": {"nearest_site_of_the_clean_cell_A": 1.81, "guest_to_neighbours_A": {"Ru": [1.95, 1.95, 2.04, 2.04], "Al": [2.02, 2.02]}, "guest_Voronoi_volume_A3": 8.1, "largest_move_of_the_host_A": 0.2, "guest_Bader_charge_e": -1.52, "segregation_energy_eV": -1.39}}, {"form": "interstitial, 1.3 Å from the plane", "such_places_per_nm2": 9.18, "r²SCAN": {"nearest_site_of_the_clean_cell_A": 1.54, "guest_to_neighbours_A": {"Al": [1.95, 1.96], "Ru": [2.01, 2.01, 2.02, 2.03]}, "guest_Voronoi_volume_A3": 8.0, "largest_move_of_the_host_A": 0.41, "guest_Bader_charge_e": -1.61, "segregation_energy_eV": -0.05}}, {"form": "interstitial, 3.1 Å from the plane", "such_places_per_nm2": 18.35, "r²SCAN": {"nearest_site_of_the_clean_cell_A": 1.49, "guest_to_neighbours_A": {"Al": [1.92, 1.92], "Ru": [2.0, 2.0, 2.04, 2.07]}, "guest_Voronoi_volume_A3": 7.9, "largest_move_of_the_host_A": 0.44, "guest_Bader_charge_e": -1.63, "segregation_energy_eV": 0.14}}, {"form": "interstitial, 3.7 Å from the plane", "such_places_per_nm2": 9.18, "r²SCAN": {"nearest_site_of_the_clean_cell_A": 1.44, "guest_to_neighbours_A": {"Al": [1.93, 1.93], "Ru": [2.0, 2.0, 2.03, 2.07]}, "guest_Voronoi_volume_A3": 7.9, "largest_move_of_the_host_A": 0.49, "guest_Bader_charge_e": -1.61, "segregation_energy_eV": 0.16}}, {"form": "interstitial, 2.4 Å from the plane", "such_places_per_nm2": 9.18, "r²SCAN": {"nearest_site_of_the_clean_cell_A": 1.39, "guest_to_neighbours_A": {"Al": [1.93, 1.94], "Ru": [1.96, 2.06, 2.06, 2.07]}, "guest_Voronoi_volume_A3": 8.0, "largest_move_of_the_host_A": 0.55, "guest_Bader_charge_e": -1.64, "segregation_energy_eV": 0.17}}, {"form": "interstitial, 1.9 Å from the plane", "such_places_per_nm2": 18.35, "r²SCAN": {"nearest_site_of_the_clean_cell_A": 1.41, "guest_to_neighbours_A": {"Al": [1.93, 1.93], "Ru": [1.98, 2.03, 2.04, 2.08]}, "guest_Voronoi_volume_A3": 8.0, "largest_move_of_the_host_A": 0.54, "guest_Bader_charge_e": -1.64, "segregation_energy_eV": 0.32}}], "lowest_form": {"segregation_energy_eV": {"r²SCAN": -1.39, "PBEsol": -1.39, "RPBE": -1.31}, "agreement": "The methods agree on the sign. In r²SCAN, PBEsol and RPBE the boundary binds the guest. They span 0.08 eV, or 6% of the largest."}, "cohesion": {"method": "The cell is parted at the weakest cut that was found for the clean boundary (others may be as weak) by 13 Å of vacuum, with a dipole correction, and relaxed. The change in the work of separation is the guest's energy on the faces less that in its lowest form at the boundary (Rice and Wang's measure), so a positive one strengthens it and a negative one embrittles it. This is ideal brittle parting, with no plasticity, and it matters only as far as the guest gathers there. r²SCAN relaxed 1 of the potential's forms on the faces.", "lab_check": "Too few measurements could be compared to pass or fail our changes to cohesion in conducting compounds. r²SCAN had the right sign for 0 of 2 guests that mechanical tests find to strengthen NiAl's boundaries, or for 2 of 2 with the guest left where the cut finds it. No other compound was checked.", "doubts": ["Some of these results are doubtful; see the notes after them."], "with_the_guest_in_its_lowest_form_on_or_just_under_either_face": {"form": "added, 0.3 Å beyond the outermost plane of a face that ends in Al and Ru", "r²SCAN": {"guest_to_neighbours_A": {"Ru": [1.91, 1.91, 2.0], "Al": [2.09]}, "largest_move_of_the_host_A": 0.27, "guest_Bader_charge_e": -0.91, "change_in_work_function_eV": 0.05, "segregation_energy_eV": -1.64}, "change_in_work_of_separation_eV_per_guest": {"r²SCAN": -0.25, "PBEsol": -0.32, "RPBE": -0.37}, "at_this_coverage": {"r²SCAN": {"J_m2": -0.05, "percent_of_the_clean_work": -0.9}}, "agreement": "The methods agree on the sign. In r²SCAN, PBEsol and RPBE it lowers the work of separation of the boundary. They span 0.12 eV, or 32% of the largest."}, "with_the_guest_left_where_that_cut_finds_it": "the same form", "notes_on_the_results": {"doubts": ["In r²SCAN, on the faces, the cell without the guest is magnetic, which may be an artefact."]}}, "structure": {"about": "The lowest form at the boundary, relaxed in r²SCAN, in Å, from the guest outwards. The boundary is normal to z.", "cell": [[8.437, 5.167, 0.0], [-8.437, 5.167, 0.0], [0.0, 0.0, 27.069]], "atoms": "C 0.00 0.00 0.00; Ru 0.00 -1.38 1.38; Ru 0.00 -1.39 -1.37; Al 0.00 1.34 -1.51; Al 0.00 1.34 1.51; Ru 2.02 0.23 0.00; Ru -2.02 0.23 0.00; Al 2.09 -2.37 0.00; Al -2.09 -2.37 0.00; Al -2.13 -0.48 -2.56; Al 2.13 -0.48 -2.56; Al 2.13 -0.48 2.56; Al -2.13 -0.48 2.56; Al -2.12 2.85 0.00; Al 2.12 2.85 0.00; Ru 0.00 0.33 -3.78; Ru 0.00 0.33 3.78; Ru -2.13 2.11 -2.47; Ru -2.13 2.11 2.47; Ru 2.13 2.11 -2.47; Ru 2.13 2.12 2.47; Ru 0.00 3.84 -1.26; Ru 0.00 3.84 1.26; Al 0.00 -3.96 1.36; Al 0.00 -3.97 -1.36; Al 0.00 -2.27 -3.81; Al 0.00 -2.27 3.81; Ru -2.11 -3.06 2.47; Ru 2.11 -3.06 2.47; Ru 2.11 -3.06 -2.47; Ru -2.11 -3.07 -2.47; Ru -4.19 -1.36 -1.26; Ru 4.20 -1.36 1.26; Ru -4.20 -1.36 1.26; Ru 4.20 -1.36 -1.26; Al -4.22 1.20 1.37; Al -4.22 1.20 -1.37; Al 4.22 1.20 -1.37; Al 4.22 1.20 1.37; Al 0.00 2.92 -3.77; Al 0.00 2.93 3.77; Al -2.11 1.21 -4.94; Al 2.11 1.22 -4.94; Al 2.11 1.22 4.94; Al -2.11 1.22 4.94; Ru 2.11 -1.38 -4.96; Ru 2.11 -1.38 4.96; Ru -2.11 -1.38 4.96; Ru -2.11 -1.38 -4.96; Ru -4.22 0.33 -3.76; Ru -4.22 0.33 3.76; Ru 4.22 0.33 3.76; Ru 4.22 0.33 -3.76; Al -4.21 -2.25 3.76; Al -4.21 -2.25 -3.76; Al 4.21 -2.25 -3.76; Al 4.21 -2.25 3.76; Ru 0.00 -4.84 3.75; Ru 0.00 -4.84 -3.75; Al 0.00 -0.54 -6.20; Al 0.00 -0.54 6.20; Ru 6.32 0.27 0.00; Ru -6.32 0.27 0.00; Ru 0.00 2.04 -6.19; Ru 0.00 2.04 6.19; Ru -2.11 3.79 -4.94; Ru 2.11 3.79 -4.94; Ru -2.11 3.79 4.94; Ru 2.12 3.79 4.94; Al -6.32 -0.48 -2.52; Al -6.32 -0.48 2.52; Al 6.32 -0.48 2.52; Al 6.32 -0.48 -2.52; Ru 0.00 -3.13 -6.20; Ru 0.00 -3.13 6.20; Al 4.22 -0.54 -6.19; Al -4.22 -0.54 6.19; Al -4.22 -0.54 -6.19; Al 4.22 -0.54 6.19; Ru 2.11 0.35 -7.38; Ru -2.11 0.35 -7.38; Ru 2.11 0.35 7.38; Ru -2.11 0.35 7.38; Al 0.00 4.62 -6.18; Al 0.00 4.62 6.18; Ru -4.22 2.04 -6.18; Ru 4.22 2.04 6.18; Ru 4.22 2.04 -6.18; Ru -4.22 2.04 6.18; Al 2.11 -2.23 -7.38; Al -2.11 -2.23 -7.38; Al 2.11 -2.23 7.38; Al -2.11 -2.23 7.38; Al -6.33 1.21 -4.93; Al 6.33 1.21 -4.93; Al 6.33 1.21 4.94; Al -6.33 1.21 4.94; Al 2.11 2.93 -7.37; Al -2.11 2.94 -7.37; Al 2.11 2.94 7.37; Al -2.11 2.94 7.37; Al 0.00 1.18 -8.62; Al 0.00 1.18 8.63; Ru 0.00 -1.40 -8.62; Ru 0.00 -1.40 8.62; Ru 0.00 3.77 -8.61; Ru 0.00 3.77 8.61; Al 0.00 -3.99 -8.63; Al 0.00 -3.99 8.63; Al 4.22 1.18 -8.62; Al -4.22 1.18 -8.62; Al 4.22 1.18 8.62; Al -4.22 1.18 8.62; Ru 4.22 -1.40 -8.61; Ru -4.22 -1.40 -8.61; Ru 4.22 -1.40 8.62; Ru -4.22 -1.40 8.62; Ru 6.33 0.35 -7.38; Ru -6.33 0.35 -7.38; Ru 6.33 0.35 7.38; Ru -6.33 0.35 7.38; Al 2.11 -0.52 -9.80; Al -2.11 -0.52 -9.80; Al 2.11 -0.52 9.80; Al -2.11 -0.52 9.80; Ru 2.11 2.06 -9.80; Ru -2.11 2.06 -9.80; Ru 2.11 2.06 9.80; Ru -2.11 2.06 9.80; Ru 2.11 -3.11 -9.80; Ru -2.11 -3.10 -9.80; Ru 2.11 -3.11 9.81; Ru -2.11 -3.11 9.81; Ru 0.00 0.29 -11.08; Ru 0.00 0.29 11.09; Al 0.00 -2.29 -11.02; Al 0.00 -2.29 11.03; Al 0.00 2.87 -11.02; Al 0.00 2.87 11.02; Al 6.33 -0.52 -9.79; Al 6.33 -0.52 9.80; Al -6.33 -0.52 -9.80; Al -6.33 -0.52 9.80; Ru 4.22 0.29 -11.08; Ru -4.22 0.29 -11.08; Ru 4.22 0.29 11.08; Ru -4.22 0.29 11.09; Al 4.22 -2.29 -11.02; Al -4.22 -2.29 -11.02; Al 4.22 -2.29 11.02; Al -4.22 -2.29 11.02; Ru 0.00 -4.88 -11.08; Ru 0.00 -4.88 11.09; Al -2.11 1.18 -12.17; Al 2.11 1.18 -12.17; Al -2.11 1.18 12.17; Al 2.11 1.18 12.17; Ru -2.11 -1.42 -12.28; Ru 2.11 -1.42 -12.28; Ru -2.11 -1.42 12.28; Ru 2.11 -1.42 12.28; Ru -2.11 3.74 -12.28; Ru 2.11 3.74 -12.28; Ru -2.11 3.74 12.28; Ru 2.11 3.74 12.28; Al 0.00 -0.44 -13.53; Ru 0.00 2.12 -13.53; Al -6.33 1.18 -12.17; Al 6.33 1.18 -12.17; Al -6.33 1.18 12.17; Al 6.33 1.18 12.17; Ru 0.00 -3.04 -13.53; Al -4.22 -0.44 -13.53; Al 4.22 -0.44 -13.53; Ru -4.22 2.12 -13.53; Ru 4.22 2.12 -13.53; Al 0.00 4.73 -13.53"}, "notes_on_the_results": {"doubts": ["In r²SCAN, at the boundary, the cell without the guest is magnetic, which may be an artefact."]}, "run_times": ["relaxations with the learned potential PET-MAD, which propose the guest's sites, 3 runs (128 to 176 atoms): 138 to 244 s each on 16 vCPUs (AMD EPYC).", "r²SCAN relaxation, 14 runs (128 to 177 atoms): 93 to 423 s each on 8 vCPUs (AMD EPYC).", "r²SCAN single point, with a search for lower electronic states, in the DFT code (128 atoms): 162 s on 16 vCPUs (AMD EPYC).", "r²SCAN single point, with a search for lower electronic states, in the DFT code, 3 runs (129 to 177 atoms): 32 to 105 s each on one H100.", "PBEsol stresses of the perfect crystal, for its lattice, in the DFT code (2 atoms): 5 s on 16 vCPUs (AMD EPYC).", "PBEsol single point, with a search for lower electronic states, in the DFT code, 3 runs (129 to 177 atoms): 22 to 37 s each on one H200.", "PBEsol single point, with a search for lower electronic states, in the DFT code, 3 runs (128 to 177 atoms): 22 to 25 s each on one H100.", "RPBE stresses of the perfect crystal, for its lattice, in the DFT code (2 atoms): 5 s on 16 vCPUs (AMD EPYC).", "RPBE single point, with a search for lower electronic states, in the DFT code, 3 runs (129 to 177 atoms): 21 to 32 s each on one H200.", "RPBE single point, with a search for lower electronic states, in the DFT code, 3 runs (128 to 177 atoms): 21 to 47 s each on one H100.", "r²SCAN single point, with a search for lower electronic states, in the DFT code, 8 runs (176 to 177 atoms): 63 to 122 s each on one H200.", "r²SCAN relaxation, 2 runs (176 atoms): 25 to 28 s each on one H200.", "r²SCAN relaxation (177 atoms): 30 s on one H100."]}